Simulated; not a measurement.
{"formula": "InAlN2", "space_group": "Pmc2_1", "property": "point defect", "of": {"defect": "O on N's site", "site": ["N", "2b", 0.5, 0.3659, 0.1484]}, "method": {"name": "r²SCAN supercell at one k-point, searched from several starting structures in PBEsol, relaxed in VASP, given its energies by single points in our DFT code, corrected for its size, and set against HSE06's band edges", "program": "VASP 6.6.1 for the supercells' structures, with our DFT code for their energies, our DFT code for the band edges and the permittivity, and pydefect 0.10.1 for the correction", "known_error": "Twenty donors' levels were 0.15 eV from measured ones on average, but the seven deeper than 0.1 eV were 0.4 off and the worst 1.4; formation energies were 0.5 eV off for Schottky and Frenkel pairs, nearly all in halides, and a like calculation of neutral oxygen vacancies was 0.8 eV off. All those tests but the oxygen vacancies' had VASP's energies for the supercells, and not our DFT code's. The cells weren't relaxed again in our DFT code, which would usually change the energies only slightly."}, "notes": ["The remaining notes are on the crystal's structure and ground state.", "The gap in r²SCAN is typically 20 to 30% too narrow, by our tests."], "caution": "Some of these results are doubtful; see the notes after them.", "values": {"host_band_gap_eV": 2.5, "stable_charges": [1, 0], "transition_levels": [{"charges": "+1/0", "above_valence_band_eV": 2.48, "below_conduction_band_eV": 0.03, "kind": "shallow donor"}], "formation_energy_with_fermi_level_at_valence_band_top_eV": {"+1": -1.43, "0": 1.04}, "formation_energy_with_fermi_level_in_mid_gap_eV": -0.18, "growth_for_these_energies": {"chemical_potentials_from_elements_at_0_K_eV": {"O": -3.47, "N": -0.2}, "in_equilibrium_with": ["the phases into which the crystal would decompose, in its place", "elemental In", "solid AlN from the Materials Project", "solid Al₂O₃ from the Materials Project"]}}, "structure": {"cell": {"a": 3.294, "b": 5.771, "c": 5.372}, "sites": [["In", "2a", 0, 0.176, 0], ["Al", "2b", 0.5, 0.3394, 0.4984], ["N", "2a", 0, 0.1893, 0.5937], ["N", "2b", 0.5, 0.3659, 0.1484]], "relaxed_in": "r²SCAN", "starting_structure": "an ordered model of a disordered alloy, made by putting other elements into a structure from the Materials Project or the Crystallography Open Database and relaxing it with the learned potential PET-OMat"}, "ground_state": {"method": "r²SCAN", "program": "our DFT code", "energy_above_hull_meV_per_atom": 39, "magnetic_order": "none"}, "notes_on_the_results": {"notes": ["Charges from +1 to −1 were calculated, in a supercell of 64 atoms whose images lie 10.3 Å apart. There, at one mean-value k-point, away from Γ, VASP relaxed ten defect structures with PBEsol, and then, with r²SCAN, the best at each charge that the defect held. A relaxation stops, often at its first step in the second functional, once it is predicted to gain under 4 meV more in the first or 8 meV in the second, and that gain is counted. One that runs out of steps may have up to 50 meV left. The size correction (after Kumagai and Oba) uses a static permittivity of 9.6 to 11.0 by axis. Of two sites it is on the one that is lowest at a charge of +1, by 0.24 eV in PBEsol. Its other charges were started only there, and on another site its levels may differ.", "Aligned by the mean electrostatic potential, HSE06's valence-band top lies 0.58 eV below r²SCAN's, and its conduction-band bottom 0.13 eV above r²SCAN's, whose gap is 1.80 eV with the supercell's settings. Unless it is said below, a deep level stays put while those edges move, so its depth changes by that edge's shift.", "The formation energies and levels are from single points in our DFT code with r²SCAN, at the same k-point, on the structures that VASP relaxed: the perfect cell's and the defect's at charges of +1, 0 and −1. The elements' energies are our DFT code's too, as the chemical potentials are. The structures, the spins, the orbitals that decide which states count and the band masses are VASP's. So are r²SCAN's own gap and band edges above.", "The level (+1/0) is shallow: no deeper state of its electron was found by a search that began in PBEsol, and a hydrogen-like model with a calculated band mass of 0.21 free-electron masses binds it by roughly 0.028 eV.", "At a charge of +1, it has 2 Al at 1.90 Å and 2 In at 2.22 Å, where N had 2 Al at 1.88 Å and 2 In at 2.13 Å.", "By these energies the crystal can't form from N₂ at 1000 K and 1 bar (−1.03 eV for N), so, of the growths that its competing phases allow, the one that needs the least of that gas is taken, whether or not it is the best. These energies put the crystal 39 meV per atom above its competing phases of other formulas, so it is taken as level with them, which narrows the chemical potentials' range or fixes them.", "With the Fermi level at the valence-band top, the formation energy is 4.41 eV at a charge of −1. By these runs that charge is never stable, and in a larger cell the defect may not keep it.", "With the Fermi level less than 1.43 eV above the valence-band top its energy is below zero, so it would form until it had pushed the Fermi level back.", "Only the nearest neighbours are listed, so longer bonds may be left out. HSE06 often makes so wide a gap too narrow, by a few tenths of an eV or, in the widest, by over 2 eV, so levels may lie further from one edge or both than is given, and one just inside the true gap may be missed. The edges' error also passes into the formation energies of charged states, and of those with a shallow or localised carrier.", "The remaining notes are on the crystal's structure and ground state.", "Another structure of this formula, one from the Materials Project in space group Pna2_1, lies 26 meV per atom below the crystal."]}, "run_times": {"this_property": ["Our DFT code, r²SCAN single point, 5 runs: from 6 s (8 atoms, 90 k-points) to 44 s (64 atoms, 1 k-point) on 4 vCPUs, summing to 1.9 min.", "Our DFT code, HSE06 single point with band energies (8 atoms, 108 k-points, bands at 2 k-points): 31 s on 16 vCPUs (AMD EPYC).", "Our DFT code, r²SCAN single point with band energies (8 atoms, 250 k-points, bands at 4 k-points): 8 s on 4 vCPUs (AMD EPYC).", "Our DFT code, r²SCAN DFPT Γ-point phonons, permittivity and Born charges with their ground state (8 atoms, 144 k-points, further k-points of its own for the field's response): 22 s on 16 vCPUs (AMD EPYC).", "pydefect, finite-size charge corrections, 12 runs: 2 s each on 4 vCPUs (AMD EPYC), summing to 24 s.", "Its runs, timed or not, include those on the perfect crystal, and any on an element, but not those behind its hull of competing phases."]}}